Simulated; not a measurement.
{"formula": "Sr2Zn3In5", "space_group": "Ibam", "property": "Bader charges", "method": {"name": "r²SCAN, with Bader's analysis of the density", "program": "our DFT code", "known_error": "In our tests on over 100 crystals, our DFT code's and VASP's mean charges of an element differed by 0.01 e in the median, and by about 0.3 e at most, in perchlorates, where our DFT code's match a calculation with all the electrons."}, "notes": ["Sites are numbered by element in the order of the structure's list, and are given only where an element's atoms differ by 0.05 e or more.", "A Bader charge is not an oxidation state: in a salt it's usually smaller, and in an alloy it also counts how the atoms share the space.", "Our own script averages the atoms' charges, and gives any maximum of the density on a bond between two like atoms of a non-metal or metalloid to those atoms.", "Electrons between the atoms, as in an electride, count as an atom's unless the density has a maximum there."], "values": {"mean_charges_e": {"Sr": 1.38, "Zn": -0.34, "In": -0.35}, "charges_of_unlike_sites_e": {"Zn1": -0.17, "Zn2": -0.43, "In1": -0.22, "In2": -0.25, "In3": -0.5}, "mean_basin_volumes_Å3": {"Sr": 21.0, "Zn": 21.7, "In": 28.2}}, "structure": {"cell": {"a": 11.846, "b": 12.974, "c": 6.463}, "sites": [["Sr", "8j", 0.2502, 0.128, 0], ["Zn", "4a", 0, 0, 0.25], ["Zn", "8j", 0.1375, 0.3774, 0], ["In", "4b", 0.5, 0, 0.25], ["In", "8g", 0, 0.2546, 0.25], ["In", "8j", 0.1403, 0.8851, 0]], "relaxed_in": "r²SCAN", "starting_structure": "a calculated one from the Alexandria database"}, "ground_state": {"method": "r²SCAN", "program": "our DFT code", "energy_above_hull_meV_per_atom": 23, "magnetic_order": "none"}, "run_times": {"this_property": ["Our DFT code, r²SCAN single point with Bader charges (20 atoms, 180 k-points): 24 s on 16 vCPUs (AMD EPYC)."]}}